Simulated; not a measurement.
{"formula": "YSc2Ag", "space_group": "Immm", "property": "relaxed structure and formation energy", "method": {"name": "r²SCAN", "program": "dft", "known_error": "On alloys and other crystals with few anions or none in our tests, it missed measured formation enthalpies by 0.05 eV per atom and volumes by 1.5% on average. Its competing phases and elements may have used any of our builds. Put on one zero, their energies agreed within 0.13 meV per atom in nine of ten, but about one magnetic run in fifty ended in another state."}, "notes": ["A learned potential took the relaxation's first steps, and DFT finished it. No distortion of lower symmetry was looked for, except any that an order of spins or orbitals brings, so the crystal may be unstable against one.", "The hull is built from a list of measured and predicted phases of these elements, in the same method. Most of those were relaxed by a learned potential and then loosely by DFT, which in a few left the potential's cell as it was.", "In our tests the cohesive energies of 22 transition metals missed by 0.4 eV per atom on average, and a compound carries its elements' errors in proportion.", "The states at the Fermi level are averaged over about 0.1 eV.", "The formation energy is relative to hcp Y (ferromagnetic in r²SCAN, unlike the real metal; the moments lower that metal by about 40 meV per Y atom), hcp Sc (ferromagnetic in r²SCAN, unlike the real metal; the moments lower that metal by about 40 meV per Sc atom) and fcc Ag.", "Our list of phases has no other structure of this formula, so none was compared."], "values": {"formation_energy_eV_per_atom": -0.1, "energy_above_hull_meV_per_atom": 62, "cohesive_energy_eV_per_atom": 3.86, "band_gap_eV": 0.0, "states_at_fermi_level_per_eV_per_atom": 1.32, "unenhanced_sommerfeld_coefficient_mJ_per_K2_per_mol_of_atoms": 3.12, "density_g_per_cm3": 4.85, "volume_Å3_per_atom": 24.55, "magnetic_order": "none", "dimensions_of_bonding": 3, "is_polar": false, "nearest_neighbours_Å": {"Sc–Ag": 2.93, "Y–Ag": 3.11}, "neighbours": {"Y": "4 Ag at 3.11 Å, 8 Sc (4 at 3.47 and 4 at 3.57 Å) and 2 Y at 3.52 Å", "Sc": "2 Ag at 2.93 Å, 6 Sc (4 at 3.20 and 2 at 3.52 Å) and 4 Y (2 at 3.47 and 2 at 3.57 Å)", "Ag": "4 Sc at 2.93 Å and 4 Y at 3.11 Å"}, "shortest_distances_of_other_pairs_Å": {"Ag–Ag": 3.52}, "lowest_mixture_of_other_formulas": [{"formula": "YAg", "space_group": "Pm-3m", "share_of_atoms": 0.5, "formation_energy_eV_per_atom": -0.323, "structure_is_from": "the Materials Project"}, {"formula": "Sc", "share_of_atoms": 0.5}], "energy_above_that_mixture_meV_per_atom": 62}, "structure": {"cell": {"a": 3.519, "b": 5.131, "c": 10.876}, "sites": [["Y", "2a", 0, 0, 0], ["Sc", "4j", 0.5, 0, 0.2851], ["Ag", "2c", 0.5, 0.5, 0]], "relaxed_in": "r²SCAN", "before_relaxation": {"source": "a calculated one from the Alexandria database", "space_group": "Immm", "cell": {"a": 3.523, "b": 5.14, "c": 10.83}, "sites": [["Y", "2a", 0, 0, 0], ["Sc", "4j", 0.5, 0, 0.2812], ["Ag", "2c", 0.5, 0.5, 0]]}}, "notes_on_the_results": {"notes": ["No lower state came from starting with parallel or opposed spins."]}, "run_times": {"relaxation_and_ground_state": ["The learned potential PET-MAD, first guess at the structure, which DFT may not use (4 atoms): 10 s on 4 vCPUs (Intel Xeon).", "r²SCAN single point, 13 runs: from 4 s (4 atoms, 480 k-points, light settings) to 17 s (8 atoms, 240 k-points, spin-polarised, light settings) on 4 vCPUs (AMD EPYC), summing to 2.0 min.", "r²SCAN single point, 3 runs (8 atoms, spin-polarised, light settings): from 6 s (240 k-points) to 22 s (288 k-points) on 16 vCPUs (AMD EPYC), summing to 40 s.", "r²SCAN relaxation (4 atoms, 432 k-points, 5 steps): 7 s on 4 vCPUs (AMD EPYC).", "r²SCAN relaxation (4 atoms, 2,560 k-points, 5 steps): 14 s on 16 vCPUs (AMD EPYC).", "r²SCAN single point with band energies (4 atoms, 480 k-points, bands at 408 k-points): 9 s on 4 vCPUs (AMD EPYC).", "Together these used 24 vCPU-minutes."]}}